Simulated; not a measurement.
{"material": "A free film of polar orthorhombic (Pca2₁) Hf0.5Zr0.5O2 with (100) faces, 4 layers of cations thick, at its crystal's own lattice, bare", "series": ["A free film of polar orthorhombic (Pca2₁) Hf0.5Zr0.5O2 with (100) faces, at its crystal's own lattice, bare. What changes is the thickness.", "A free film of a compound in the phase polar orthorhombic (Pca2₁) with (100) faces, 4 layers of cations thick, at its crystal's own lattice, bare. What changes is the compound.", "A free film of Hf0.5Zr0.5O2 with faces that come from the fluorite cube's {100}, 4 layers of cations thick, at its crystal's own lattice, bare. What changes is the phase and its face.", "A free film of polar orthorhombic (Pca2₁) Hf0.5Zr0.5O2 with (100) faces, 4 layers of cations thick, bare. What changes is the strain.", "A free film of polar orthorhombic (Pca2₁) Hf0.5Zr0.5O2 with (100) faces, 4 layers of cations thick, at its crystal's own lattice, with both faces ended alike. What changes is the ending."], "method": "Plane-wave PAW DFT in VASP 6.6.1, with static nuclei and a 600 eV cutoff, on a neutral periodic film of Zr4Hf4O16 with 14 Å of vacuum and a dipole correction. It was cut from the crystal's r²SCAN+rVV10 structure (indexed on a cell of 5.248, 5.039 and 5.061 Å at 90.0°, 90.2° and 90.0°), with a face of 5.039 × 5.061 Å at 90.0°. Hf and Zr fill alternate planes, which cross the film. Energies are on a 2×2 k-mesh that is shifted off Γ. Levels are on a 2×2 one with Γ, which can miss a band's edge, and so are HSE06's energies, as differences from r²SCAN+rVV10's. One-shot HSE06 is HSE06's energy and levels on r²SCAN+rVV10's orbitals, without self-consistency. There is no vibrational energy, substrate or electrode. The learned potential PET-MAD, with an electrostatic term of ours, relaxed 314 arrangements of a face on 1 cut between the layers of cations, with the inside held, and then 16 whole films. It also relaxed 15 starts made from the forms that like films take at another thickness or strain, in a smaller cell or in a like compound, or from its own with Hf and Zr exchanged. With steps from PET-MAD, r²SCAN+rVV10 relaxed 2 structures, and this is the lowest that keeps the phase. The others ended -0.09 eV from it. One that only DFT keeps may have little or no barrier against leaving its phase. No larger cell was searched, and no other phase unless this film or a like one fell into it. Every atom was free, with no symmetry. The other functionals' values are single points on that structure and on its crystal's. By our own marks, a film keeps its phase if at most a twentieth of its middle layers' bonds break, as few are new, and as vectors they lie within 0.35 Å of the crystal's on average. A bond that moves by over 1.2 Å counts as broken.", "known_errors": ["r²SCAN+rVV10's bare surface energies, as means over Wulff shapes, against 17 measured on oxides, nearly all by calorimetry on powders: 28% off on average (our mark is 25%), and 7 are too large in size; the changes between them are 79% off (mark 50%), and 37 of 49 go the right way. This missed our marks. The measurements disagree too: monoclinic ZrO2 has 3.45 J/m² by its heat of solution (Radha et al., 2009), and 1.93 by that of adsorbing water (Drazin and Castro, 2015).", "r²SCAN+rVV10's shifts of the outer atoms, against 18 from diffraction on TiO2, Al2O3, MgO and ZnO: 64% off on average (our mark is 40%), and 12 are too large in size; 16 of 18 have the right sign. This missed our marks.", "The crystals' ionisation energies in HSE06, one-shot or self-consistent, against 9 from photoemission on oxides and GaN: 7% off on average (our mark is 10%), and 3 are too large in size; the changes between them are 71% off (mark 50%), and 24 of 27 go the right way. This missed our marks.", "A search with twice the effort, from another seed, found a lower form, by over 0.02 J/m², in 0 of 40 bare films that keep their phase. The largest gain was 0.00 J/m², or 0% of their mean surface energy.", "The records give the forms so found, but a film with no such start may have missed as much.", "In PBEsol, Quantum ESPRESSO's energies for each area differ from VASP's by 1.1% on average, in 82 of our bare films.", "On average over the 306 of our bare Hf0.5Zr0.5O2 films that had both, one-shot HSE06 differs from self-consistent HSE06 by 0.2% in the energy for each area, +0.05 eV (+0.6%) in the ionisation energy and +0.13 eV (+2.4%) in the gap."], "doubts": ["Some of these results are doubtful; see the notes after them."], "thickness_at_the_crystal's_density_nm": 1.05, "r²SCAN+rVV10_phase": "Of the 42 bonds that its middle has as cut, it has broken 0, and it has made 0 new. As vectors they lie 0.34 Å from the crystal's. The coordination there is 5.7. So it keeps its phase. It is only metastable, as another film that was found lies 0.09 eV a cell (11 meV per cation) lower in r²SCAN+rVV10, at the same lattice. Of the 42 bonds that that one's middle has as cut, it has broken 3, and it has made 2 new. As vectors they lie 0.51 Å from the crystal's. The coordination there is 6.0. So it has left its phase, as it was cut. Of the compound's crystals that we calculated, each turned and strained to fit, the nearest to its middle is tetragonal (P4₂/nmc), with the atoms a root-mean-square 0.28 Å off, and the next is non-polar orthorhombic (Pbcn), at 0.28 Å. That is no close fit.", "energies": {"about": "The film's energy over that of its crystal, for the area of its two faces, so it's their mean.", "surface_energy_J_per_m2": {"r²SCAN+rVV10": 1.827, "r²SCAN": 1.559, "PBEsol": 1.507, "LDA": 1.79, "one-shot HSE06": 1.411, "HSE06": 1.408, "spread_as_percent_of_the_main_value": 23}, "the_compound's_usual_phase": "monoclinic (P2₁/c)", "the_film's_energy_over_that_phase's_crystal_meV_per_cation": {"r²SCAN+rVV10": 765.9, "r²SCAN": 674.9, "PBEsol": 655.1, "LDA": 755.6, "one-shot HSE06": 627.4, "HSE06": 626.9}, "its_own_crystal's_part_of_that_meV_per_cation": {"r²SCAN+rVV10": 38.7, "r²SCAN": 54.6, "PBEsol": 55.2, "LDA": 43.3, "one-shot HSE06": 66.1, "HSE06": 66.5}}, "r²SCAN+rVV10_stress": {"about": "The film's stress beyond its crystal's, as the mean of its two faces. It's positive where a face would shrink, and x is along the cell's first axis.", "surface_stress_N_per_m": {"xx": 0.93, "yy": 0.99, "xy": -5.83}}, "r²SCAN+rVV10_polarisation": {"the_crystal's_bound_charge_by_formal_charges": "0.04 e on each face of the cell (3 μC/cm²), positive on the top", "cations'_mean_shift_against_the_anions_along_x_y_and_the_normal_A": {"in_the_crystal": [0.0, -0.288, 0.015], "in_the_film's_middle": [-0.015, -0.116, 0.006]}, "about_that_shift": "The film's is the crystal's, plus the mean change in each middle cation's offset from the centre of the 8 anions that are its nearest in the unstrained crystal.", "that_shift_in_the_middle_along_the_crystal's_as_percent_of_it": 40}, "levels_eV": {"the_top's_vacuum_over_the_bottom's": {"r²SCAN+rVV10": -0.05, "r²SCAN": -0.05, "PBEsol": -0.05, "LDA": -0.05, "HSE06": -0.04}, "about_the_edges": "Against the vacuum beside each face. The film's own edges are its last filled and first empty levels, wherever in the film they lie. The crystal's edges are those of the bulk, placed by the mean potential at the middle layers' cations, so they leave out surface states and confinement.", "the_film's_own_edges": {"r²SCAN+rVV10": {"top": {"ionisation_energy": 7.54, "electron_affinity": 3.48}, "bottom": {"ionisation_energy": 7.59, "electron_affinity": 3.53}, "gap": 4.05}, "one-shot HSE06": {"top": {"ionisation_energy": 8.31, "electron_affinity": 3.02}, "bottom": {"ionisation_energy": 8.36, "electron_affinity": 3.07}, "gap": 5.29}, "HSE06": {"top": {"ionisation_energy": 8.27, "electron_affinity": 3.09}, "bottom": {"ionisation_energy": 8.32, "electron_affinity": 3.13}, "gap": 5.19}}, "the_crystal's_edges": {"r²SCAN+rVV10": {"top": {"ionisation_energy": 7.77, "electron_affinity": 3.29}, "bottom": {"ionisation_energy": 7.83, "electron_affinity": 3.34}, "gap": 4.49}, "one-shot HSE06": {"top": {"ionisation_energy": 8.53, "electron_affinity": 2.82}, "bottom": {"ionisation_energy": 8.58, "electron_affinity": 2.87}, "gap": 5.71}, "HSE06": {"top": {"ionisation_energy": 8.53, "electron_affinity": 2.91}, "bottom": {"ionisation_energy": 8.57, "electron_affinity": 2.95}, "gap": 5.62}}}, "r²SCAN+rVV10_structure": {"about": "Coordinations are Hoppe's effective ones, with their weighted bond lengths. An anion's charge is Bader's, with its hydrogens'. A face's anions are those down to 1.2 Å under its outer layer of cations.", "space_group_within_0.05_A": "P1", "its_cut_leaves_two_like_faces": true, "the_crystal": {"coordination": 6.8, "bond_A": 2.139, "bader_charge_e": 2.67, "anions": ["4 O on 3 cations at 2.11 Å, -1.33 e", "4 O on 4 cations at 2.18 Å, -1.34 e"]}, "layers_of_cations_from_the_top": {"coordination": [4.7, 5.7, 5.7, 4.7], "bond_A": [2.044, 2.093, 2.093, 2.042], "bader_charge_e": [2.59, 2.66, 2.66, 2.6]}, "spacings_between_them_A": [2.66, 2.671, 2.676], "their_changes_from_the_crystal's_percent": [1.4, 1.8, 2.0], "each_face's_anions_and_any_foreign_ones_inside": {"top": ["2 O on 2 cations at 2.02 Å, -1.27 e", "2 O on 3 cations at 2.12 Å, -1.33 e"], "bottom": ["2 O on 2 cations at 2.02 Å, -1.27 e", "1 O on 3 cations at 2.09 Å, -1.31 e", "1 O on 4 cations at 2.23 Å, -1.34 e"]}, "cell_A": [[5.039, 0.0, 0.0], [0.0, 5.061, 0.0], [0.0, 0.0, 23.9]], "fractional_positions": {"O": "0.4964 0.9672 0.7081; 0.0088 0.4831 0.7033; 0.9736 0.0145 0.6293; 0.4947 0.4669 0.6275; 0.4823 0.9762 0.5988; 0.9711 0.5234 0.5908; 0.0294 0.0508 0.5172; 0.5109 0.4821 0.5137; 0.5157 0.9898 0.4884; 0.0392 0.5560 0.4779; 0.9698 0.0651 0.4061; 0.4933 0.4976 0.4026; 0.4834 0.0054 0.3738; 0.9687 0.5601 0.3656; 0.9886 0.0347 0.2937; 0.4878 0.5065 0.2919", "Hf": "0.2584 0.2156 0.6681; 0.7340 0.2300 0.5603; 0.2643 0.2480 0.4488; 0.7373 0.2699 0.3358", "Zr": "0.7504 0.7253 0.6653; 0.2450 0.7397 0.5505; 0.7512 0.7576 0.4385; 0.2443 0.7694 0.3276"}}, "notes_on_the_results": {"doubts": ["It may be partway to the tetragonal (P4₂/nmc) phase, whose crystal, turned and evenly strained, fits its middle better than its own does: the atoms are a root-mean-square 0.21 Å off, against 0.26.", "No barrier towards the lower film was calculated, so this one may only rest on a shoulder on the way there."]}, "run_times": ["a crystal's r²SCAN+rVV10 relaxation in VASP, with steps from PET-MAD, 5 runs (12 to 24 atoms): 246 to 776 s each on 16 vCPUs (AMD EPYC, Intel Xeon).", "a search of the faces with the learned potential PET-MAD, 2 runs (24 atoms): 161 to 355 s each on 16 vCPUs (AMD EPYC).", "a film's r²SCAN+rVV10 relaxation in VASP, with steps from PET-MAD, 2 runs (24 atoms): 326 to 752 s each on 16 vCPUs (AMD EPYC).", "relaxations with the learned potential PET-MAD, 2 runs (24 atoms): 54 to 56 s each on 8 vCPUs (AMD EPYC).", "a film's single points in VASP, in r²SCAN+rVV10, r²SCAN, PBEsol and the LDA, with Bader's charges by critic2 (24 atoms): 281 s on 16 vCPUs (AMD EPYC).", "a film's one-shot HSE06 single point in VASP, after one in r²SCAN+rVV10 (24 atoms): 239 s on 16 vCPUs (Intel Xeon).", "a film's HSE06 single point in VASP, after one in r²SCAN+rVV10 (24 atoms): 1,274 s on 16 vCPUs (AMD EPYC).", "a crystal's single points in VASP, in r²SCAN+rVV10, r²SCAN, PBEsol and the LDA, with Bader's charges by critic2 (12 atoms): 170 s on 8 vCPUs (AMD EPYC).", "a crystal's one-shot HSE06 single point in VASP, after one in r²SCAN+rVV10, 3 runs (12 atoms): 130 to 210 s each on 8 vCPUs (AMD EPYC).", "a crystal's HSE06 single point in VASP, after one in r²SCAN+rVV10 (12 atoms): 836 s on 16 vCPUs (AMD EPYC).", "a crystal's single points in VASP, in r²SCAN+rVV10, r²SCAN, PBEsol and the LDA, with Bader's charges by critic2, 2 runs (12 atoms): 169 to 322 s each on 16 vCPUs (AMD EPYC).", "a crystal's HSE06 single point in VASP, after one in r²SCAN+rVV10, 2 runs (12 atoms): 929 to 1,161 s each on 32 vCPUs (AMD EPYC)."]}